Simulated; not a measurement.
{"formula": "NaF", "space_group": "Fm-3m", "property": "relaxed structure and ground state", "method": {"name": "PBE", "program": "VASP 6.6.1", "in_general": "The crystal is relaxed with density functional theory in VASP, a plane-wave PAW code, using PBE, a GGA functional, with spin. DFT starts from a learned potential's guess (PET-MAD or PET-OMat) where that lies near the starting structure, and from the starting structure too where the guess goes far. A few collinear magnetic orders are tried wherever a moment survives, and the relaxation keeps the starting symmetry unless such an order lowers it. All this is at 0 K, for perfectly ordered crystals, without zero-point energy, spin–orbit coupling, a Hubbard U or long-range dispersion forces. VASP gives the energies, forces and stresses, and our own optimiser moves the atoms and the cell, with the stress corrected for the finite cutoff."}, "structure": {"cell": {"a": 4.705}, "sites": [["Na", "4a", 0, 0, 0], ["F", "4b", 0.5, 0.5, 0.5]], "relaxed_in": "PBE", "starting_structure": "a measured one from the Crystallography Open Database", "before_relaxation": {"space_group": "Fm-3m", "cell": {"a": 4.634}, "sites": [["Na", "4a", 0, 0, 0], ["F", "4b", 0.5, 0.5, 0.5]]}}, "values": {"volume_Å3_per_atom": 13.02, "density_g_per_cm3": 2.68, "formation_energy_eV_per_atom": -2.712, "band_gap_eV": 6.07, "least_direct_gap_eV": 6.07, "magnetic_order": "none"}, "measured": ["Measured at 303 K: a = 4.634 Å (Deshpande, Acta Crystallographica, 1961; COD 9007457). The relaxed volume is 4.7% larger."], "notes_on_the_results": {"notes": ["Relaxed NaF: space group Fm-3m, 2 atoms in the primitive cell, 13.02 Å³ per atom, 2.68 g/cm³", "Neighbours: Na has 6 F at 2.35 Å [NaF₆ octahedron]. F has 6 Na at 2.35 Å. The shortest Na–Na distance is 3.33 Å.", "Formation energy: −2.712 eV per atom, from bcc Na (space group Im-3m) and F₂ molecules.", "Magnetism: no moments survive from a start with parallel spins.", "Band gap (PBE): 6.07 eV, direct, at Γ."]}, "run_times": {"this_calculation": ["VASP, PBE single point, 2 runs (2 atoms): 4 s (9×9×9 k-mesh) and 9 s (6×6×6 k-mesh, spin-polarised, light settings) on 16 vCPUs (AMD EPYC).", "The learned potential PET-OMat, finite-difference Hessian to precondition DFT's relaxation (2 atoms): 15 s on 4 vCPUs (AMD EPYC).", "VASP, PBE relaxation (2 atoms, 6×6×6 k-mesh, 3 steps): 7 s on 16 vCPUs (Intel Xeon).", "VASP, PBE single point with band energies (2 atoms, 7×7×7 k-mesh, bands at 85 k-points): 7 s on 16 vCPUs (Intel Xeon).", "Together these used 8.2 vCPU-minutes."]}}